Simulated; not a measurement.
{"formula": "Ba3InS4Cl", "space_group": "I4/mcm", "property": "infrared spectrum", "method": {"name": "r²SCAN+rVV10, from the harmonic vibrations at Γ and the Born charges, with the response to a field in r²SCAN", "program": "dft", "known_error": "In our tests of r²SCAN on 200 measured infrared and Raman lines of 41 crystals, half of the frequencies were within 1.6% and nine in ten within 7%, soft ones worst, but no intensity was compared with a measurement."}, "notes": ["By symmetry, the optical modes are 3A1g + 2B1g + 4B2g + 6Eg, seen in Raman spectra alone; 5A2u + 8Eu, seen in infrared spectra alone; and 2A1u + 3A2g + 3B1u + B2u, seen in neither.", "Only a few kinds of bond are examined in naming a mode's motion, so it may also stretch others.", "The lines are at their harmonic, transverse frequencies. Stability away from Γ wasn't calculated. Intensities are areas, averaged over directions and for a mole of the formula as it's written. A relative one has the largest as 100, and is null where symmetry forbids the line. Brackets give the direction of the field that is absorbed. Only the main shares of the kinetic energy are given.", "The remaining notes are on the crystal's structure and ground state.", "The gap in r²SCAN+rVV10 is typically 20 to 30% too narrow, by our tests."], "structure": {"cell": {"a": 8.335, "c": 14.435}, "sites": [["Ba", "4a", 0, 0, 0.25], ["Ba", "8h", 0.1533, 0.6533, 0], ["In", "4b", 0, 0.5, 0.25], ["S", "16l", 0.1597, 0.6597, 0.3574], ["Cl", "4c", 0, 0, 0]], "relaxed_in": "r²SCAN+rVV10", "starting_structure": "a measured one from the Crystallography Open Database"}, "values": {"infrared_active_lines": 13, "strongest_line_cm-1": 341, "its_intensity_km_per_mol": 576, "total_intensity_km_per_mol": 2892, "highest_polar_longitudinal_frequency_cm-1": 379, "lines": [{"frequency_cm-1": 44, "symmetry": "A2u (∥ c)", "relative_intensity": 14, "raman_active": false, "kinetic_energy": "Ba 67%, Cl 25%"}, {"frequency_cm-1": 46, "symmetry": "A2g", "relative_intensity": null, "raman_active": false, "kinetic_energy": "Ba 97%"}, {"frequency_cm-1": 53, "symmetry": "Eg", "relative_intensity": null, "raman_active": true, "kinetic_energy": "Ba 57%, In 36%"}, {"frequency_cm-1": 56, "symmetry": "Eg", "relative_intensity": null, "raman_active": true, "kinetic_energy": "Ba 91%"}, {"frequency_cm-1": 60, "symmetry": "Eu (⊥ c)", "relative_intensity": 19, "raman_active": false, "kinetic_energy": "Ba 93%"}, {"frequency_cm-1": 63, "symmetry": "A1u", "relative_intensity": null, "raman_active": false, "kinetic_energy": "Cl 83%, S 17%"}, {"frequency_cm-1": 77, "symmetry": "B1g", "relative_intensity": null, "raman_active": true, "kinetic_energy": "Ba 96%"}, {"frequency_cm-1": 80, "symmetry": "Eu (⊥ c)", "relative_intensity": 0, "raman_active": false, "kinetic_energy": "Ba 68%, S 15%"}, {"frequency_cm-1": 83, "symmetry": "B1u", "relative_intensity": null, "raman_active": false, "kinetic_energy": "Ba 96%"}, {"frequency_cm-1": 94, "symmetry": "B2g", "relative_intensity": null, "raman_active": true, "kinetic_energy": "In 48%, Ba 37%, S 15%"}, {"frequency_cm-1": 96, "symmetry": "B2u", "relative_intensity": null, "raman_active": false, "kinetic_energy": "S 100%", "motion": "turns InS₄ groups"}, {"frequency_cm-1": 100, "symmetry": "A2u (∥ c)", "relative_intensity": 8, "raman_active": false, "kinetic_energy": "Cl 68%, Ba 18%"}, {"frequency_cm-1": 108, "symmetry": "A2g", "relative_intensity": null, "raman_active": false, "kinetic_energy": "Ba 68%, S 32%"}, {"frequency_cm-1": 111, "symmetry": "Eu (⊥ c)", "relative_intensity": 43, "raman_active": false, "kinetic_energy": "S 38%, Ba 31%, In 31%"}, {"frequency_cm-1": 113, "symmetry": "A1g", "relative_intensity": null, "raman_active": true, "kinetic_energy": "Ba 99%"}, {"frequency_cm-1": 115, "symmetry": "Eg", "relative_intensity": null, "raman_active": true, "kinetic_energy": "Ba 46%, In 35%, S 19%"}, {"frequency_cm-1": 119, "symmetry": "A2g", "relative_intensity": null, "raman_active": false, "kinetic_energy": "S 65%, Ba 35%", "motion": "turns InS₄ groups"}, {"frequency_cm-1": 120, "symmetry": "Eg", "relative_intensity": null, "raman_active": true, "kinetic_energy": "S 98%", "motion": "turns InS₄ groups"}, {"frequency_cm-1": 122, "symmetry": "Eu (⊥ c)", "relative_intensity": 51, "raman_active": false, "kinetic_energy": "S 63%, Ba 28%"}, {"frequency_cm-1": 122, "symmetry": "B1g", "relative_intensity": null, "raman_active": true, "kinetic_energy": "S 96%", "motion": "bends InS₄ groups"}, {"frequency_cm-1": 135, "symmetry": "A2u (∥ c)", "relative_intensity": 78, "raman_active": false, "kinetic_energy": "S 62%, Ba 34%"}, {"frequency_cm-1": 136, "symmetry": "Eu (⊥ c)", "relative_intensity": 78, "raman_active": false, "kinetic_energy": "S 58%, In 24%", "motion": "bends InS₄ groups"}, {"frequency_cm-1": 148, "symmetry": "B1u", "relative_intensity": null, "raman_active": false, "kinetic_energy": "S 96%", "motion": "bends InS₄ groups"}, {"frequency_cm-1": 155, "symmetry": "B2g", "relative_intensity": null, "raman_active": true, "kinetic_energy": "Ba 63%, In 31%"}, {"frequency_cm-1": 157, "symmetry": "A2u (∥ c)", "relative_intensity": 6, "raman_active": false, "kinetic_energy": "In 44%, S 34%, Ba 21%", "motion": "bends InS₄ groups"}, {"frequency_cm-1": 170, "symmetry": "A1u", "relative_intensity": null, "raman_active": false, "kinetic_energy": "S 83%, Cl 17%", "motion": "bends InS₄ groups"}, {"frequency_cm-1": 175, "symmetry": "Eg", "relative_intensity": null, "raman_active": true, "kinetic_energy": "S 85%", "motion": "bends InS₄ groups"}, {"frequency_cm-1": 177, "symmetry": "Eu (⊥ c)", "relative_intensity": 26, "raman_active": false, "kinetic_energy": "Cl 90%"}, {"frequency_cm-1": 188, "symmetry": "Eu (⊥ c)", "relative_intensity": 0, "raman_active": false, "kinetic_energy": "Cl 81%"}, {"frequency_cm-1": 190, "symmetry": "B2g", "relative_intensity": null, "raman_active": true, "kinetic_energy": "S 94%", "motion": "bends InS₄ groups"}, {"frequency_cm-1": 198, "symmetry": "A1g", "relative_intensity": null, "raman_active": true, "kinetic_energy": "S 100%", "motion": "bends InS₄ groups"}, {"frequency_cm-1": 328, "symmetry": "Eg", "relative_intensity": null, "raman_active": true, "kinetic_energy": "S 85%", "motion": "stretches In–S antisymmetrically"}, {"frequency_cm-1": 341, "symmetry": "Eu (⊥ c)", "relative_intensity": 100, "raman_active": false, "kinetic_energy": "S 87%", "motion": "stretches In–S antisymmetrically"}, {"frequency_cm-1": 347, "symmetry": "A2u (∥ c)", "relative_intensity": 79, "raman_active": false, "kinetic_energy": "S 82%, In 18%", "motion": "stretches In–S antisymmetrically"}, {"frequency_cm-1": 354, "symmetry": "B2g", "relative_intensity": null, "raman_active": true, "kinetic_energy": "S 85%", "motion": "stretches In–S antisymmetrically"}, {"frequency_cm-1": 358, "symmetry": "B1u", "relative_intensity": null, "raman_active": false, "kinetic_energy": "S 100%", "motion": "stretches In–S symmetrically"}, {"frequency_cm-1": 358, "symmetry": "A1g", "relative_intensity": null, "raman_active": true, "kinetic_energy": "S 99%", "motion": "stretches In–S symmetrically"}]}, "ground_state": {"method": "r²SCAN+rVV10", "program": "dft", "energy_above_hull_meV_per_atom": 0, "magnetic_order": "none"}, "notes_on_the_results": {"notes": ["The Born charges, as means over directions and each element's atoms, are 2.71 for Ba, 2.70 for In, −2.32 for S and −1.54 for Cl. A line's dipole needn't follow from the mean Born charges, since their principal values run from −2.93 to −1.96 for S."]}, "run_times": {"this_property": ["r²SCAN+rVV10 finite-difference Γ-point phonons with their ground state (18 atoms, 16 k-points): 51 s on 16 vCPUs (Intel Xeon).", "r²SCAN DFPT permittivity and Born charges with their ground state (18 atoms, 16 k-points, further k-points of its own for the field's response): 18 s on 16 vCPUs (Intel Xeon).", "Together these used 18 vCPU-minutes."]}}